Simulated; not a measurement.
{"material": "amorphous Ba₀.₉Hf₀.₁O₁.₁ on InAlAs₂", "family": "amorphous insulators on silicon, germanium and other cubic channels", "design": {"channel": "InAlAs2", "host": "Ba", "guest": "Hf", "share": 0.1, "nitrogen": 0}, "what": "one periodic stack of amorphous Ba₀.₉Hf₀.₁O₁.₁ and InAlAs₂(001), with two interfaces", "formula": "Al24Ba53Hf6In24As40O77", "method": "A stack is periodic, with two abrupt interfaces on InAlAs₂(001), and has no native oxide, interlayer, hydrogen or fixed charge. Both of the channel's faces end in Al and In. The insulator has just enough extra anions to take the electrons of the faces' cut bonds. The channel is an unstrained, ordered cell of eight atoms, and not a random alloy. The insulator was melted and quenched between the faces by the learned potential PET-MAD, with every mass set to 25 u, under restraints that keep the channel whole, its back bonds free of anions, the anions apart and the film unpolarised. Then r²SCAN relaxed it for up to about eight steps at one k-point, with the channel's inner planes held, and lined up the two sides by the potentials at their atoms. The insulator's edges are medians over 6 cells of the glass alone, which PET-MAD quenched and r²SCAN relaxed. They are from PBE0 with 1/ε∞ of exact exchange, in one snapshot of PET-MAD's zero-point and 300 K vibrations. The channel's edges are HSE06's at r²SCAN's lattice, with the valence edge raised as spin–orbit coupling raises r²SCAN's. The code is our DFT code, but for the channel's lattice and spin–orbit shift and the glass's ε∞, which are VASP's.", "check_against_measurements": {"summary": "This method failed its check, against internal photoemission from one group on 12 channels and photoemission from seven groups on silicon. Between channels, a change in the insulator's conduction edge over the channel's valence edge was 0.68 eV off (root mean square), where 0.5 was allowed and predicting no change gives 0.70. A change of insulator was 0.69 eV off for electrons, against 0.64, and 0.87 for holes, against 0.92. Without silica, both were about twice as far off as predicting no change. Against internal photoemission, the conduction edges of insulators other than silica lay 0.5 eV too low on silicon, on average, and 0.5 eV too high on germanium. Barriers for holes were 0.7 eV too high on average, and Al₂O₃'s and HfO₂'s on silicon 0.9 to 2.3 eV too high. Nine of the alloy channels weren't compared, SiGe among them. The channel's gap, which the barrier for electrons subtracts, is unchecked, as are the density, the permittivity and the bonds.", "properties": {}}, "caveats": ["The potential feels no long-range field, and it sets where the ions near the interface end up, and so the interface's dipole. Melting eight pairs again in r²SCAN moved their mean barriers by up to 0.7 eV, and the standard errors leave that out.", "A stack has a gap if r²SCAN gives it over 0.3 eV at its one k-point. The others are averaged in, and the mean is unsound if they are the majority.", "By our own rule, a cell is partly crystallised if its cations' strongest Bragg peak is over half a perfect crystal's. Glassy ones have 0.15 to 0.4 of it, and some lie between.", "The hybrid's gaps of these glasses can miss those of real films by about 2 eV either way. Silica's is 9.9 eV against a measured 8.9 (Afanas'ev and Stesmans, 2000)."], "this_stack": {"electron_barrier_ev": 1.029, "hole_barrier_ev": 1.712, "r2scan_gap_at_one_k_point_ev": 2.006}, "mean_of_all_stacks": {"electron_barrier_ev": 1.014, "hole_barrier_ev": 1.727, "percent_with_a_gap": 100.0}, "partly_crystallised": false, "strongest_bragg_peak_of_the_cations": 0.214, "mean_atom_of_the_channel_faces": {"bonds_to_insulator_anions": 2.062, "bonds_to_insulator_cations": 0.0, "bonds_along_the_face": 0.0, "share_with_under_four_bonds": 0.0}, "largest_force_left_ev_angstrom": 0.463, "quench_ps": 13.8, "structure_from_learned_potential": {"lattice_angstrom": [[11.771, 0.0, 0.0], [0.0, 11.771, 0.0], [0.0, 0.0, 39.799]], "sites_fractional": [["Al", 0.0143, 0.0172, 0.3749], ["In", 0.2366, 0.2335, 0.3691], ["Al", 0.0123, 0.5218, 0.3725], ["In", 0.2293, 0.7385, 0.37], ["Al", 0.5307, 0.016, 0.3684], ["In", 0.7413, 0.2442, 0.3648], ["Al", 0.5193, 0.5172, 0.37], ["In", 0.7407, 0.7417, 0.3703], ["As", 0.1097, 0.3762, 0.3356], ["As", 0.3887, 0.1246, 0.3335], ["As", 0.108, 0.8791, 0.3347], ["As", 0.3833, 0.6284, 0.3347], ["As", 0.6096, 0.3778, 0.3312], ["As", 0.8924, 0.1249, 0.3338], ["As", 0.6155, 0.871, 0.332], ["As", 0.8895, 0.6313, 0.3334], ["Al", 0.0013, 0.2509, 0.2961], ["In", 0.2497, 0.9985, 0.2966], ["Al", 0.0007, 0.7533, 0.2957], ["In", 0.2491, 0.499, 0.297], ["Al", 0.4981, 0.2496, 0.2951], ["In", 0.7525, 0.0008, 0.2964], ["Al", 0.4977, 0.7483, 0.2957], ["In", 0.7526, 0.5028, 0.2962], ["As", 0.1142, 0.125, 0.2588], ["As", 0.3858, 0.375, 0.2588], ["As", 0.1142, 0.625, 0.2588], ["As", 0.3858, 0.875, 0.2588], ["As", 0.6142, 0.125, 0.2588], ["As", 0.8858, 0.375, 0.2588], ["As", 0.6142, 0.625, 0.2588], ["As", 0.8858, 0.875, 0.2588], ["Al", 0.0, 0.0, 0.2218], ["In", 0.25, 0.25, 0.2218], ["Al", 0.0, 0.5, 0.2218], ["In", 0.25, 0.75, 0.2218], ["Al", 0.5, 0.0, 0.2218], ["In", 0.75, 0.25, 0.2218], ["Al", 0.5, 0.5, 0.2218], ["In", 0.75, 0.75, 0.2218], ["As", 0.1142, 0.375, 0.1849], ["As", 0.3858, 0.125, 0.1849], ["As", 0.1142, 0.875, 0.1849], ["As", 0.3858, 0.625, 0.1849], ["As", 0.6142, 0.375, 0.1849], ["As", 0.8858, 0.125, 0.1849], ["As", 0.6142, 0.875, 0.1849], ["As", 0.8858, 0.625, 0.1849], ["Al", 0.0, 0.25, 0.1479], ["In", 0.25, 0.0, 0.1479], ["Al", 0.0, 0.75, 0.1479], ["In", 0.25, 0.5, 0.1479], ["Al", 0.5, 0.25, 0.1479], ["In", 0.75, 0.0, 0.1479], ["Al", 0.5, 0.75, 0.1479], ["In", 0.75, 0.5, 0.1479], ["As", 0.1142, 0.125, 0.1109], ["As", 0.3858, 0.375, 0.1109], ["As", 0.1142, 0.625, 0.1109], ["As", 0.3858, 0.875, 0.1109], ["As", 0.6142, 0.125, 0.1109], ["As", 0.8858, 0.375, 0.1109], ["As", 0.6142, 0.625, 0.1109], ["As", 0.8858, 0.875, 0.1109], ["Al", 0.9982, 0.0055, 0.0747], ["In", 0.2494, 0.2568, 0.0713], ["Al", 0.9923, 0.504, 0.074], ["In", 0.2491, 0.7539, 0.0738], ["Al", 0.4991, 0.9987, 0.0738], ["In", 0.7446, 0.2575, 0.0723], ["Al", 0.4988, 0.4978, 0.0712], ["In", 0.7454, 0.7496, 0.0739], ["As", 0.107, 0.3923, 0.0347], ["As", 0.3944, 0.125, 0.0358], ["As", 0.1109, 0.8818, 0.0384], ["As", 0.3831, 0.6352, 0.0334], ["As", 0.6174, 0.3802, 0.0311], ["As", 0.8918, 0.1351, 0.0371], ["As", 0.6038, 0.8663, 0.0358], ["As", 0.8761, 0.6245, 0.0364], ["Al", 0.0214, 0.2452, 0.9973], ["In", 0.2344, 0.0216, 0.0029], ["Al", 0.9767, 0.7707, 0.0032], ["In", 0.1985, 0.565, 0.0016], ["Al", 0.5412, 0.209, 0.9971], ["In", 0.7641, 0.9838, 0.0093], ["Al", 0.5116, 0.7435, 0.991], ["In", 0.74, 0.5373, 0.9898], ["O", 0.4794, 0.9707, 0.4065], ["O", 0.7599, 0.8661, 0.7943], ["Ba", 0.6334, 0.044, 0.8378], ["Ba", 0.0733, 0.6447, 0.6626], ["Ba", 0.7522, 0.1874, 0.6228], ["Ba", 0.2614, 0.7984, 0.5007], ["Ba", 0.9803, 0.2468, 0.5245], ["O", 0.9407, 0.4843, 0.4084], ["Ba", 0.5932, 0.8287, 0.5888], ["O", 0.0696, 0.6864, 0.979], ["Ba", 0.456, 0.2408, 0.6781], ["Ba", 0.935, 0.5452, 0.8343], ["Hf", 0.7204, 0.5286, 0.9085], ["O", 0.5814, 0.7507, 0.7242], ["O", 0.0915, 0.3385, 0.475], ["O", 0.2582, 0.7896, 0.4189], ["O", 0.444, 0.0702, 0.8775], ["O", 0.3537, 0.1957, 0.6202], ["O", 0.6434, 0.104, 0.986], ["Ba", 0.8763, 0.1903, 0.7425], ["Ba", 0.4975, 0.2872, 0.8869], ["O", 0.4879, 0.247, 0.9577], ["Ba", 0.2933, 0.2409, 0.5011], ["O", 0.2128, 0.6238, 0.7054], ["Ba", 0.1769, 0.0806, 0.5787], ["O", 0.6064, 0.0962, 0.5818], ["O", 0.2872, 0.5539, 0.4844], ["Ba", 0.5777, 0.4956, 0.5969], ["O", 0.4486, 0.8021, 0.9557], ["O", 0.4721, 0.4609, 0.4073], ["Hf", 0.476, 0.2079, 0.5848], ["O", 0.248, 0.5429, 0.9524], ["Ba", 0.1062, 0.2713, 0.6674], ["Ba", 0.4712, 0.0218, 0.9411], ["O", 0.0041, 0.7578, 0.496], ["O", 0.1058, 0.4117, 0.8171], ["O", 0.7039, 0.1667, 0.8848], ["O", 0.5493, 0.5133, 0.8995], ["O", 0.6009, 0.6378, 0.9773], ["O", 0.0492, 0.4439, 0.6329], ["O", 0.5023, 0.8556, 0.6458], ["O", 0.3757, 0.1275, 0.5513], ["O", 0.4197, 0.7439, 0.5592], ["O", 0.8702, 0.1251, 0.4773], ["Ba", 0.0997, 0.1027, 0.9272], ["Ba", 0.9159, 0.4859, 0.5866], ["O", 0.1146, 0.1167, 0.3869], ["Hf", 0.0798, 0.7799, 0.8624], ["Ba", 0.3072, 0.9759, 0.6479], ["O", 0.1163, 0.1971, 0.8692], ["O", 0.4881, 0.354, 0.557], ["Ba", 0.7589, 0.2312, 0.9448], ["Hf", 0.7396, 0.7614, 0.8344], ["Ba", 0.5863, 0.9452, 0.6959], ["Ba", 0.0296, 0.9843, 0.481], ["Ba", 0.1516, 0.764, 0.7497], ["O", 0.0853, 0.744, 0.8133], ["Ba", 0.2632, 0.5748, 0.8348], ["Ba", 0.4717, 0.5973, 0.5113], ["O", 0.1596, 0.3221, 0.5495], ["Ba", 0.5177, 0.2426, 0.4227], ["O", 0.2624, 0.9872, 0.9521], ["Ba", 0.2621, 0.4755, 0.4259], ["O", 0.6888, 0.4258, 0.9494], ["Hf", 0.1977, 0.2819, 0.8341], ["O", 0.3183, 0.6305, 0.7793], ["O", 0.1607, 0.6173, 0.5716], ["Ba", 0.0261, 0.4952, 0.9367], ["Ba", 0.4041, 0.6765, 0.6736], ["Ba", 0.4595, 0.4687, 0.9608], ["Ba", 0.7303, 0.5004, 0.4275], ["O", 0.0414, 0.6415, 0.8868], ["O", 0.0698, 0.9176, 0.8918], ["Ba", 0.2754, 0.0106, 0.4225], ["O", 0.3846, 0.5839, 0.6131], ["O", 0.7534, 0.2834, 0.4153], ["Ba", 0.9597, 0.9618, 0.6833], ["Ba", 0.9461, 0.9631, 0.8014], ["O", 0.7692, 0.7656, 0.4213], ["Ba", 0.4873, 0.7601, 0.4218], ["O", 0.7154, 0.6862, 0.8847], ["O", 0.2069, 0.8596, 0.5685], ["O", 0.8188, 0.3136, 0.5639], ["O", 0.5588, 0.1652, 0.481], ["O", 0.8284, 0.1416, 0.807], ["Ba", 0.2437, 0.4162, 0.5994], ["Ba", 0.2765, 0.0001, 0.8524], ["Ba", 0.8845, 0.237, 0.8579], ["O", 0.6644, 0.5188, 0.4886], ["Ba", 0.7886, 0.7219, 0.7448], ["Hf", 0.2845, 0.7168, 0.59], ["O", 0.8261, 0.4381, 0.8813], ["Ba", 0.9781, 0.2695, 0.4273], ["O", 0.0224, 0.0184, 0.7425], ["O", 0.7596, 0.6374, 0.5738], ["O", 0.2445, 0.02, 0.4849], ["O", 0.2425, 0.1579, 0.8036], ["O", 0.5786, 0.8193, 0.8403], ["O", 0.6236, 0.6132, 0.3807], ["Ba", 0.6595, 0.3262, 0.5143], ["Ba", 0.9863, 0.7402, 0.4269], ["Ba", 0.4865, 0.9883, 0.5115], ["O", 0.4602, 0.7859, 0.4809], ["O", 0.8939, 0.8074, 0.8528], ["O", 0.045, 0.2904, 0.727], ["O", 0.9668, 0.7513, 0.711], ["O", 0.6378, 0.1083, 0.3793], ["O", 0.6852, 0.8834, 0.5293], ["Ba", 0.8668, 0.7946, 0.9207], ["O", 0.9664, 0.2852, 0.9588], ["Ba", 0.201, 0.4494, 0.7424], ["O", 0.2889, 0.3175, 0.7026], ["Ba", 0.4987, 0.7217, 0.8927], ["Ba", 0.2278, 0.7738, 0.9391], ["Ba", 0.773, 0.0616, 0.5356], ["Ba", 0.1131, 0.5148, 0.5105], ["Ba", 0.2139, 0.1324, 0.7404], ["O", 0.2548, 0.7719, 0.8701], ["O", 0.9566, 0.9592, 0.4109], ["O", 0.2971, 0.2552, 0.4176], ["O", 0.1004, 0.0639, 0.6438], ["Ba", 0.0079, 0.8107, 0.5603], ["O", 0.2412, 0.7652, 0.6368], ["O", 0.1278, 0.1511, 0.9895], ["O", 0.8307, 0.5987, 0.9435], ["Ba", 0.7657, 0.7023, 0.5105], ["O", 0.3918, 0.0478, 0.7018], ["O", 0.7515, 0.6278, 0.8057], ["O", 0.5772, 0.3012, 0.6231], ["Ba", 0.5081, 0.7112, 0.7797], ["O", 0.3305, 0.36, 0.8511], ["O", 0.9881, 0.021, 0.5444], ["O", 0.7769, 0.0836, 0.6812], ["O", 0.1229, 0.6072, 0.3862], ["Ba", 0.7474, 0.0252, 0.4328], ["O", 0.8809, 0.8663, 0.9838]]}, "structure_after_r2scan": {"lattice_angstrom": [[11.771, 0.0, 0.0], [0.0, 11.771, 0.0], [0.0, 0.0, 39.799]], "sites_fractional": [["Al", 0.0219, 0.0136, 0.3743], ["In", 0.2392, 0.2324, 0.3687], ["Al", 0.0142, 0.5221, 0.369], ["In", 0.2308, 0.7404, 0.3683], ["Al", 0.5236, 0.0155, 0.3703], ["In", 0.7393, 0.2382, 0.3671], ["Al", 0.5179, 0.5205, 0.3718], ["In", 0.7375, 0.7412, 0.3704], ["As", 0.1114, 0.3733, 0.3343], ["As", 0.3907, 0.1263, 0.3331], ["As", 0.1084, 0.8778, 0.333], ["As", 0.3861, 0.6295, 0.3344], ["As", 0.6099, 0.3771, 0.3334], ["As", 0.8922, 0.1234, 0.3348], ["As", 0.6123, 0.873, 0.333], ["As", 0.886, 0.6335, 0.3325], ["Al", 0.9997, 0.2491, 0.2961], ["In", 0.2513, 0.0001, 0.2965], ["Al", 0.9999, 0.7526, 0.2951], ["In", 0.2505, 0.4998, 0.2971], ["Al", 0.5, 0.2518, 0.2955], ["In", 0.7517, 0.0003, 0.297], ["Al", 0.4987, 0.7494, 0.2957], ["In", 0.7507, 0.5008, 0.2966], ["As", 0.1142, 0.125, 0.2588], ["As", 0.3858, 0.375, 0.2588], ["As", 0.1142, 0.625, 0.2588], ["As", 0.3858, 0.875, 0.2588], ["As", 0.6142, 0.125, 0.2588], ["As", 0.8858, 0.375, 0.2588], ["As", 0.6142, 0.625, 0.2588], ["As", 0.8858, 0.875, 0.2588], ["Al", 0.0, 0.0, 0.2218], ["In", 0.25, 0.25, 0.2218], ["Al", 0.0, 0.5, 0.2218], ["In", 0.25, 0.75, 0.2218], ["Al", 0.5, 0.0, 0.2218], ["In", 0.75, 0.25, 0.2218], ["Al", 0.5, 0.5, 0.2218], ["In", 0.75, 0.75, 0.2218], ["As", 0.1142, 0.375, 0.1849], ["As", 0.3858, 0.125, 0.1849], ["As", 0.1142, 0.875, 0.1849], ["As", 0.3858, 0.625, 0.1849], ["As", 0.6142, 0.375, 0.1849], ["As", 0.8858, 0.125, 0.1849], ["As", 0.6142, 0.875, 0.1849], ["As", 0.8858, 0.625, 0.1849], ["Al", 0.0, 0.25, 0.1479], ["In", 0.25, 0.0, 0.1479], ["Al", 0.0, 0.75, 0.1479], ["In", 0.25, 0.5, 0.1479], ["Al", 0.5, 0.25, 0.1479], ["In", 0.75, 0.0, 0.1479], ["Al", 0.5, 0.75, 0.1479], ["In", 0.75, 0.5, 0.1479], ["As", 0.1142, 0.125, 0.1109], ["As", 0.3858, 0.375, 0.1109], ["As", 0.1142, 0.625, 0.1109], ["As", 0.3858, 0.875, 0.1109], ["As", 0.6142, 0.125, 0.1109], ["As", 0.8858, 0.375, 0.1109], ["As", 0.6142, 0.625, 0.1109], ["As", 0.8858, 0.875, 0.1109], ["Al", 0.0011, 0.003, 0.0745], ["In", 0.2508, 0.2541, 0.072], ["Al", 0.9948, 0.5011, 0.0739], ["In", 0.252, 0.7507, 0.0741], ["Al", 0.5009, 0.9964, 0.0737], ["In", 0.7474, 0.2544, 0.0726], ["Al", 0.5006, 0.4956, 0.071], ["In", 0.7486, 0.7456, 0.0743], ["As", 0.1077, 0.3839, 0.0353], ["As", 0.3961, 0.1245, 0.0364], ["As", 0.115, 0.8785, 0.0387], ["As", 0.3844, 0.6299, 0.0338], ["As", 0.6198, 0.3752, 0.0314], ["As", 0.8953, 0.1332, 0.0374], ["As", 0.6053, 0.8606, 0.0366], ["As", 0.8765, 0.6185, 0.0367], ["Al", 0.0249, 0.2386, 0.9967], ["In", 0.2388, 0.0192, 0.0033], ["Al", 0.9812, 0.7637, 0.0048], ["In", 0.2, 0.5536, 0.0022], ["Al", 0.5446, 0.2026, 0.9978], ["In", 0.7675, 0.9788, 0.0114], ["Al", 0.5173, 0.7329, 0.9923], ["In", 0.7448, 0.5267, 0.989], ["O", 0.4623, 0.9694, 0.4071], ["O", 0.7785, 0.8674, 0.8078], ["Ba", 0.6418, 0.0214, 0.8357], ["Ba", 0.071, 0.5954, 0.6693], ["Ba", 0.7532, 0.1643, 0.6338], ["Ba", 0.2682, 0.7936, 0.5088], ["Ba", 0.9976, 0.2178, 0.5207], ["O", 0.9442, 0.4852, 0.4053], ["Ba", 0.5887, 0.8022, 0.5927], ["O", 0.0726, 0.6751, 0.9813], ["Ba", 0.4454, 0.1979, 0.679], ["Ba", 0.94, 0.5197, 0.8311], ["Hf", 0.7166, 0.5191, 0.9079], ["O", 0.5913, 0.7285, 0.7335], ["O", 0.0531, 0.3549, 0.4765], ["O", 0.2476, 0.7915, 0.4179], ["O", 0.4545, 0.0359, 0.879], ["O", 0.3559, 0.152, 0.6192], ["O", 0.6469, 0.0972, 0.9879], ["Ba", 0.8639, 0.1525, 0.7462], ["Ba", 0.5039, 0.2567, 0.8891], ["O", 0.4935, 0.2373, 0.9579], ["Ba", 0.3362, 0.2216, 0.5093], ["O", 0.2147, 0.5768, 0.7119], ["Ba", 0.202, 0.0473, 0.5725], ["O", 0.622, 0.0555, 0.5949], ["O", 0.2884, 0.5561, 0.4853], ["Ba", 0.5626, 0.4673, 0.595], ["O", 0.4546, 0.7937, 0.9575], ["O", 0.4633, 0.4675, 0.4087], ["Hf", 0.4914, 0.1662, 0.5888], ["O", 0.248, 0.529, 0.953], ["Ba", 0.0974, 0.2329, 0.6732], ["Ba", 0.4771, 0.0071, 0.9433], ["O", 0.0107, 0.7189, 0.5098], ["O", 0.1095, 0.3706, 0.8193], ["O", 0.7096, 0.1424, 0.887], ["O", 0.5461, 0.4983, 0.898], ["O", 0.6047, 0.6267, 0.978], ["O", 0.0317, 0.3976, 0.6367], ["O", 0.4899, 0.8032, 0.6494], ["O", 0.4135, 0.072, 0.552], ["O", 0.4328, 0.6708, 0.5657], ["O", 0.842, 0.0796, 0.4885], ["Ba", 0.0904, 0.0701, 0.9281], ["Ba", 0.9101, 0.443, 0.5886], ["O", 0.1215, 0.1133, 0.3859], ["Hf", 0.0903, 0.7447, 0.8659], ["Ba", 0.294, 0.9289, 0.6485], ["O", 0.0924, 0.1435, 0.8663], ["O", 0.4959, 0.3031, 0.5571], ["Ba", 0.7619, 0.2214, 0.9462], ["Hf", 0.7445, 0.7402, 0.8391], ["Ba", 0.5741, 0.9058, 0.698], ["Ba", 0.0067, 0.9355, 0.4898], ["Ba", 0.1608, 0.7263, 0.7548], ["O", 0.0996, 0.7635, 0.8163], ["Ba", 0.2732, 0.5227, 0.8458], ["Ba", 0.4828, 0.5874, 0.5074], ["O", 0.1732, 0.2695, 0.5527], ["Ba", 0.5078, 0.2468, 0.4216], ["O", 0.2666, 0.9803, 0.9527], ["Ba", 0.254, 0.4762, 0.4273], ["O", 0.6889, 0.416, 0.9487], ["Hf", 0.1892, 0.2355, 0.8363], ["O", 0.3144, 0.5774, 0.7876], ["O", 0.1629, 0.5726, 0.5783], ["Ba", 0.0318, 0.4821, 0.9352], ["Ba", 0.3988, 0.628, 0.6787], ["Ba", 0.4601, 0.4579, 0.96], ["Ba", 0.7378, 0.4967, 0.4285], ["O", 0.0768, 0.582, 0.8771], ["O", 0.0686, 0.8622, 0.9025], ["Ba", 0.2602, 0.0127, 0.4299], ["O", 0.3742, 0.5293, 0.6211], ["O", 0.7633, 0.2793, 0.4171], ["Ba", 0.9537, 0.9218, 0.6896], ["Ba", 0.972, 0.9581, 0.8121], ["O", 0.7814, 0.7767, 0.4196], ["Ba", 0.4709, 0.7593, 0.4219], ["O", 0.7072, 0.6822, 0.8891], ["O", 0.2308, 0.8158, 0.5752], ["O", 0.8311, 0.2694, 0.562], ["O", 0.5282, 0.1741, 0.4797], ["O", 0.8166, 0.131, 0.8087], ["Ba", 0.2322, 0.3672, 0.605], ["Ba", 0.2934, 0.961, 0.8522], ["Ba", 0.8759, 0.2286, 0.8585], ["O", 0.6784, 0.4974, 0.4906], ["Ba", 0.7997, 0.7429, 0.7518], ["Hf", 0.2914, 0.663, 0.5962], ["O", 0.8172, 0.4336, 0.8783], ["Ba", 0.9867, 0.277, 0.4237], ["O", 0.0052, 0.9774, 0.7497], ["O", 0.7546, 0.5987, 0.5803], ["O", 0.2101, 0.0074, 0.4935], ["O", 0.2407, 0.1188, 0.8045], ["O", 0.5767, 0.7877, 0.8383], ["O", 0.6207, 0.6166, 0.3843], ["Ba", 0.6774, 0.2931, 0.5111], ["Ba", 0.9968, 0.7341, 0.4234], ["Ba", 0.536, 0.9699, 0.5069], ["O", 0.4616, 0.7865, 0.4829], ["O", 0.9076, 0.7527, 0.8585], ["O", 0.0405, 0.2485, 0.7321], ["O", 0.9759, 0.7147, 0.7157], ["O", 0.6329, 0.1051, 0.3825], ["O", 0.6965, 0.8543, 0.5363], ["Ba", 0.8625, 0.7863, 0.9243], ["O", 0.9678, 0.2794, 0.9584], ["Ba", 0.2057, 0.4065, 0.75], ["O", 0.2848, 0.2748, 0.7062], ["Ba", 0.492, 0.7134, 0.8931], ["Ba", 0.233, 0.7652, 0.9432], ["Ba", 0.7969, 0.0331, 0.551], ["Ba", 0.1169, 0.5109, 0.5143], ["Ba", 0.2049, 0.0902, 0.7413], ["O", 0.2651, 0.7468, 0.8747], ["O", 0.9713, 0.9564, 0.4116], ["O", 0.286, 0.2596, 0.4182], ["O", 0.0971, 0.0224, 0.656], ["Ba", 0.0243, 0.7729, 0.5738], ["O", 0.2343, 0.7148, 0.6418], ["O", 0.1295, 0.1435, 0.988], ["O", 0.8351, 0.5841, 0.9429], ["Ba", 0.7821, 0.6692, 0.5206], ["O", 0.3808, 0.0054, 0.7029], ["O", 0.754, 0.6194, 0.8061], ["O", 0.5755, 0.2718, 0.6262], ["Ba", 0.514, 0.6532, 0.7859], ["O", 0.3176, 0.3043, 0.8592], ["O", 0.0017, 0.971, 0.552], ["O", 0.7665, 0.0489, 0.6884], ["O", 0.1246, 0.6073, 0.3833], ["Ba", 0.765, 0.0099, 0.4306], ["O", 0.885, 0.8612, 0.9861]]}, "definitions": "The barrier for holes is the channel's valence edge less the insulator's, and that for electrons is the insulator's conduction edge less the channel's. By our own rule, the glass's valence edge passes over one filled level for every 20 anions, which in oxides usually puts it 0.2 to 0.7 eV under the highest, and with nitrogen can put it further. Its conduction edge passes over up to as many empty levels that are spread over fewer than ten atoms.", "run_times": ["r²SCAN and HSE06 on the channel's crystal in our DFT code (8 atoms): 322 s on 16 vCPUs (Intel Xeon).", "melt, quench and vibrations of the glass with PET-MAD, 6 runs (90 atoms): 1,474 to 1,768 s each on 4 vCPUs (AMD EPYC).", "r²SCAN relaxation of the glass in our DFT code, 6 runs (90 atoms): 145 to 684 s each on 16 vCPUs (AMD EPYC).", "levels of the glass in our DFT code, once with HSE06 and twice with dielectric-dependent PBE0, 6 runs (90 atoms): 370 to 619 s each on 16 vCPUs (AMD EPYC, Intel Xeon).", "melt and quench of the insulator on the channel with PET-MAD, 10 runs (224 atoms): 438 to 1,034 s each on 16 vCPUs (AMD EPYC, Intel Xeon).", "r²SCAN relaxation of the stack in our DFT code, 10 runs (224 atoms): 404 to 676 s each on 16 vCPUs (AMD EPYC, Intel Xeon)."]}